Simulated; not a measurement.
{"formula": "SrMg4In", "space_group": "Pmma", "property": "orbital make-up of the electronic states", "method": {"name": "r²SCAN, with Löwdin's projections of the states", "program": "our DFT code", "known_error": "In our tests on 61 crystals, our DFT code and VASP agreed within 0.05 eV on a centre and 1 point on a share nine times in ten, but another choice of orbitals often changes a share by 10 to 60% of itself, and typically moves a centre by 0.1 eV, or by 0.3 for an early metal's d and 0.7 for a metal's p."}, "notes": ["Our DFT code projects the states on free atoms' orbitals, made orthogonal by Löwdin's method, and our own script averages over energy, so counts and shares are approximate.", "A shell's centre is the mean energy of the middle 80% of its filled states, over all its element's atoms, and its marks are the means around their 10% and 90% points. Its count includes its share of the bonds, so a formally empty shell has one too.", "Energies are from the Fermi level, and states are counted down to −17 eV. A shell may have gaps between its marks, so its centre is a mean and needn't be a level. Weight in a distant band can pull a mark far out, and the centre too.", "Densities of states are of both spins, and are converged to about 5%, except beside narrow peaks and in dips. Those at the Fermi level are averaged over about 0.1 eV, so beside a steep edge they take in its tail.", "The empty d shell of Sr is projected on for the shares, and not for the counts.", "The d shell of Sr is wide enough to take in part of the neighbours' states, so its weight at the Fermi level can be too high.", "These states are calculated without spin–orbit coupling, which would split In 5p."], "caution": "Some of these results are doubtful; see the notes after them.", "values": {"filled_shells": {"In 5s": {"electrons_per_atom": 1.7, "centre_eV": -5.92, "lower_mark_eV": -7.4, "upper_mark_eV": -2.2}, "In 5p": {"electrons_per_atom": 4.0, "centre_eV": -2.26, "lower_mark_eV": -4.4, "upper_mark_eV": -0.6}}, "states_at_the_fermi_level_per_eV_per_atom": 0.32, "mean_states_per_eV_per_atom_in_ranges_from_the_fermi_level": {"−1.5 to 0 eV": 0.47, "−0.3 to 0 eV": 0.36, "0 to 0.3 eV": 0.31, "0 to 1.5 eV": 0.46}, "shares_at_the_fermi_level_percent": {"Sr 4d": 35, "In 5p": 15, "In 5s": 1, "the rest": 49}, "states_at_the_fermi_level_per_eV_per_atom_of_its_element": {"Sr 4d": 0.67, "In 5s": 0.028, "In 5p": 0.28}}, "structure": {"cell": {"a": 8.55, "b": 4.722, "c": 8.166}, "sites": [["Sr", "2e", 0.25, 0, 0.3747], ["Mg", "2a", 0, 0, 0], ["Mg", "2f", 0.25, 0.5, 0.0388], ["Mg", "4j", 0.0561, 0.5, 0.6958], ["In", "2e", 0.25, 0, 0.7765]], "relaxed_in": "r²SCAN", "starting_structure": "a calculated one from the Alexandria database"}, "ground_state": {"method": "r²SCAN", "program": "our DFT code", "energy_above_hull_meV_per_atom": 66, "magnetic_order": "none"}, "notes_on_the_results": {"notes": ["Within 1.5 eV of the Fermi level the density of states, per eV and atom and averaged over about 0.1 eV, is highest (0.71) at +1.30 eV. Within 1.5 eV of the Fermi level it is lowest (0.30) at +0.30 eV.", "The rest of the states lies in shells that aren't named, such as most elements' outer s, or in no orbital, as between the atoms. At the Fermi level it is so large that the named shells are a poor description. Most metals' empty p shells aren't projected on, so their neighbours' counts and shares take in part of that weight."]}, "run_times": {"this_property": ["Our DFT code, r²SCAN single point with density of states, 2 runs (12 atoms, 160 k-points, 896-point k-mesh for the density of states): 32 to 33 s each on 16 vCPUs (AMD EPYC).", "Of these, the runs added for the analysis of the shells (methods run: r²SCAN) used 8.5 vCPU-minutes.", "Of these, the runs added for the analysis of the Fermi level (methods run: r²SCAN) used 8.8 vCPU-minutes.", "A calculation may also rest on runs that weren't added for it."]}}